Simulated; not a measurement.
{"formula": "Na4CoO3", "space_group": "Cc", "property": "spontaneous polarisation and its reversal", "method": {"name": "r²SCAN+U (U = 2.3 eV on Co), by the Berry phase along a path from a relaxed non-polar structure, at 0 K", "program": "The DFT code, with our own scripts for that structure, the path, the branch and the barrier", "known_error": "In our tests on 22 ferroelectric phases, the polarisation at 0 K was typically 28% from the one measured at finite temperature and usually too high, by half or more in all five with barriers under 5 meV per atom. At worst it was 6.6 times the measured one in SrBi₂Ta₂O₉ and 3.5 times in Sn₂P₂S₆, or 1.9 and 2.3 times other published values, which we took up only after seeing those misses. No measurement tests the barrier or the field."}, "notes": ["The polarisation is the change from the reference, a non-polar structure halfway to the reversed crystal, on the one branch that the Berry phase follows over 7 points of a path from there to the crystal, which are interpolated and not relaxed. It is the charge that this route carries, and one that moves other atoms, or turns whole molecules, can give another size or the opposite sign.", "The components add as vectors along the cell's oblique axes, and so aren't projections.", "References were sought only in the cell of the crystal's magnetic order. An antipolar order that needs a larger cell wasn't tried, and could lie far lower, even below the crystal.", "The remaining notes are on the crystal's structure and ground state.", "In our tests on oxides, the gap in r²SCAN with a U missed measured ones by 0.5 eV on average, and was about as often too wide as too narrow.", "r²SCAN+U can choose the wrong magnetic order, or give one to a crystal that really has none."], "caution": "Some of these results are doubtful; see the notes after them.", "structure": {"cell": {"a": 10.946, "b": 5.721, "c": 8.092, "beta": 113.69}, "sites": [["Na", "4a", 0, 0.1555, 0], ["Na", "4a", 0.0966, 0.3417, 0.6856], ["Na", "4a", 0.1968, 0.2122, 0.4044], ["Na", "4a", 0.2729, 0.3355, 0.0889], ["Co", "4a", 0.3693, 0.1459, 0.8056], ["O", "4a", 0.0333, 0.4917, 0.395], ["O", "4a", 0.2014, 0.0051, 0.6629], ["O", "4a", 0.3193, 0.4488, 0.8476]], "relaxed_in": "r²SCAN+U (U = 2.3 eV on Co)", "starting_structure": "a measured one from the Crystallography Open Database"}, "values": {"spontaneous_polarisation_μC_per_cm2": 29.9, "switching_barrier_upper_bound_meV_per_atom": 18.6, "polar_well_depth_upper_bound_meV_per_atom": null, "ideal_switching_field_upper_bound_MV_per_cm": null, "its_components_along_the_axes_μC_per_cm2": {"a": 29.4, "c": -1.2}, "quanta_between_branches_μC_per_cm2": {"a": 75.6, "c": 55.9}, "shifts_along_the_polarisation_Å": {"Na1": 0.66, "Na2": 0.06, "Na3": 0.98, "Na4": 0.16, "Co": 0.18, "O1": 0.14, "O2": 0.37, "O3": -0.51}, "reference_band_gap_eV": 2.08, "reference_energy_above_the_crystal_meV_per_atom": null, "reference_structure": {"space_group": "C2/c", "cell": {"a": 9.978, "b": 6.075, "c": 7.984, "beta": 110.37}, "sites": [["Na", "8f", 0.0955, 0.1666, 0.4702], ["Na", "8f", 0.2459, 0.3542, 0.1519], ["Co", "4e", 0, 0.5895, 0.25], ["O", "4e", 0, 0.9066, 0.25], ["O", "8f", 0.179, 0.4846, 0.3749]]}}, "ground_state": {"method": "r²SCAN+U", "program": "dft", "energy_above_hull_meV_per_atom": 0, "magnetic_order": "antiferromagnetic"}, "notes_on_the_results": {"notes": ["Those differ slightly, which adds to the error of any difference between the runs, and can by itself fail a check.", "Relaxed with its symmetry held, the reference came out 6.7 meV per atom above the crystal. It is given with its own axes, origin and order of sites.", "The shifts of the crystal's sites run from the reference to the crystal, and are measured from the mean of the O atoms. The largest shift in any direction is 1.06 Å, of Na.", "The path has a hump, 46% of the way from the crystal to the reference. It may be far smaller or absent on a better path, and another route could be easier. Without the hump, the barrier would be the reference's own height.", "The ideal field, which is too unsure to be given as a value, came out as at most 26.5 MV/cm, from the path's steepest slope of the energy against the polarisation, with the whole crystal turning over at once. Real crystals switch at far lower fields, by moving the walls between domains, if they don't break down first.", "The path has a gap at every point that was calculated.", "Another reference, in space group C2/c, lies 99.2 meV per atom above the crystal. Its unrelaxed path's barrier is 119 meV per atom. By that route the polarisation would be 57.2 μC/cm² along [−0.6 0 −1], since other atoms end in other places, and so more or less charge is carried across the crystal.", "With a U this crystal's electrons have several states, which weren't searched again in the reference. That could therefore lie lower, so its energy, the well's depth and the field aren't given as values. Where a reference slides back into the crystal, it is relaxed again from a symmetric filling of the orbitals, which can leave it tens of meV per atom too high.", "The remaining notes are on the crystal's structure and ground state.", "The crystal's relaxation began in space group P1 with 16 atoms in the primitive cell, and ended within 0.03 Å of the higher symmetry of space group Cc."]}, "run_times": {"this_property": ["r²SCAN+U relaxation, 7 runs (32 atoms, spin-polarised): from 15 s (24 k-points, 2 steps) to 75 s (24 k-points, 11 steps) on 16 vCPUs (AMD EPYC), summing to 4.2 min.", "r²SCAN+U single point, 2 runs (32 atoms, spin-polarised): 33 s (96 k-points) and 37 s (90 k-points) on 16 vCPUs (AMD EPYC).", "r²SCAN+U single point with band energies, 4 runs (32 atoms, spin-polarised): from 43 s (96 k-points, bands at 15 k-points) to 1.9 min (90 k-points, bands at 76 k-points) on 16 vCPUs (AMD EPYC), summing to 5.3 min.", "r²SCAN+U single point with Berry-phase polarisation, 15 runs (32 atoms, 60 k-points, spin-polarised): 4.8 to 7.3 min each on 16 vCPUs (AMD EPYC), summing to 93 min.", "r²SCAN+U single point with Berry-phase polarisation, 5 runs (32 atoms, 60 k-points, spin-polarised): 26 to 44 s each on 16 vCPUs (AMD EPYC), summing to 2.7 min.", "Together these used 28 vCPU-hours."]}}